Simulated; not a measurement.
{"formula": "PbFeIn2O6", "space_group": "R3", "property": "magnetic ground state among collinear orders", "method": {"name": "r²SCAN+U (U = 2.5 eV on Fe)", "program": "dft", "known_error": "On oxides and halides with a U in our tests, it told rightly whether a magnet has a net moment or is an antiferromagnet in 158 of 184, missed measured ordered moments by 0.3 μB on average, and gave an order to 10 of 11 that really have none. Its competing phases and elements may have used any of our builds. Put on one zero, their energies agreed within 0.13 meV per atom in nine of ten, but about one magnetic run in fifty ended in another state."}, "notes": ["The moments are spins alone, and a site's is that within a sphere whose radius is about 0.4 of its atom's shortest bond.", "A label such as O1 counts that element's sites, in the structure's order.", "The values with spin–orbit coupling rest on a further run, with no atom moved and the spins started along c. All the others leave it out.", "Moments that are too large can reverse the polarisation's sign, as they do in iron."], "caution": "Some of these results are doubtful; see the notes after them.", "structure": {"cell": {"a": 5.507, "c": 14.641}, "sites": [["Pb", "3a", 0, 0, 0], ["Fe", "3a", 0, 0, 0.4856], ["In", "3a", 0, 0, 0.2726], ["In", "3a", 0, 0, 0.7827], ["O", "9b", 0.0232, 0.2893, 0.3862], ["O", "9b", 0.0242, 0.6833, 0.5446]], "relaxed_in": "r²SCAN+U (U = 2.5 eV on Fe)", "starting_structure": "a calculated one from the Alexandria database"}, "values": {"magnetic_order": "ferromagnetic", "kind_of_order_is_decided_in_this_method": true, "net_moment_μB_per_formula_unit": 4.11, "magnetisation_T": 0.37, "site_moments_μB": {"Pb": -0.1, "Fe": 3.95, "O1": -0.06, "O2": 0.05}, "spin_polarisation_at_fermi_level_percent": -77, "with_spin_orbit": {"sizes_of_spin_moments_μB": {"Fe": 3.94}, "net_spin_moment_μB_per_formula_unit": 4.1}, "without_it_on_the_same_k_points": {"sizes_of_spin_moments_μB": {"Fe": 3.95}, "net_spin_moment_μB_per_formula_unit": 4.1}, "list_of_orders": [{"order": "parallel spins", "energy_meV_per_magnetic_atom": 0}, {"order": "spins opposed in none of the Fe–Fe pairs at 5.51 Å and half at 5.82 Å", "energy_meV_per_magnetic_atom": 48}, {"order": "spins opposed in 2/3 of the Fe–Fe pairs at 5.51 Å and 2/3 at 5.82 Å", "energy_meV_per_magnetic_atom": 64}, {"order": "spins opposed in none of the Fe–Fe pairs at 5.51 Å and all at 5.82 Å", "energy_meV_per_magnetic_atom": 95}]}, "ground_state": {"method": "r²SCAN+U", "program": "dft", "energy_above_hull_meV_per_atom": 104}, "notes_on_the_results": {"notes": ["By their coarse meshes of k-points, the list's energies can be several meV off.", "The polarisation is averaged over about 0.1 eV, and is negative since it favours the minority spin.", "This is the lowest state found from six collinear starts. The list's distances and energies, per Fe, are from rougher runs with fewer k-points, on the structure relaxed from parallel spins. With the two compared states relaxed and with the full k-points, the best other state of short period (spins opposed in 2/3 of the pairs at 5.51 Å and 2/3 at 5.82 Å) lies 57 meV per Fe higher. An order that turns over less often, as with two layers up and two down, or unevenly, as with one spin in four, lies closer to parallel spins, at +44 meV per Fe with the full k-points, but isn't counted as the best other state. The list leaves out further states, from +130 up.", "The electrons with a U may settle in several states, and this is the lowest that a search found in this cell.", "The minority spin has a gap of 1.59 eV, with the Fermi level within 0.05 eV of its lower edge.", "The crystal comes out as a metal with its U, which suits insulators: a U favours moments, and an order of charges or orbitals that would open a gap can be missed."]}}